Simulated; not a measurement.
{"material": "amorphous SiO₂/largely crystalline HfO₂ with an oxide layer of 50% Tb and 50% W", "family": "dipole layers between amorphous silica and largely crystalline hafnia", "design": {"dopant": "W", "codopant": "Tb", "share": 50}, "added_cations_1e14_per_cm2": {"Tb": 3.63, "W": 3.63}, "method": "Learned potentials made this structure. NEP89 quenched the two films, and PET-MAD relaxed them, and then, with every mass set to 25 u, melted the middle of the stack at 5000 K, held it at 3200 K for 4.5 ps, cooled it to 1400 K in 9 ps and then to 100 K, and relaxed it. r²SCAN in our DFT code at 500 eV (PAW, Γ point, dipole correction) then relaxed it for up to 12 steps, towards 0.12 eV/Å. Atoms tagged 0 stayed where the potentials put them, and those tagged 2 moved as one body. The undoped stacks' and crystalline oxides' values were calculated beforehand in our DFT code, with the same PAW files. A threshold shift is the vacuum step of a blank, which is the same stack with a layer of HfO₂, less this stack's. The learned potential is poor for open 4f shells, so it melted Y in place of Tb, and only the DFT relaxation tells the two apart. There Tb is trivalent, with its 4f electrons held in the core, so their levels are left out of the gap.", "check_against_measurements": "This method missed its check: for six elements, differences between mean shifts were 0.32 V off, where 0.25 was allowed and predicting no change gives 0.44. That supports a large change's direction, and not its size. The other quantities are unchecked. No measured shift was compared for Tb. No measured shift was compared for W.", "limits": "There is no silicon channel, gate metal or fixed charge, and the layer was put at the interface by hand. The potentials have no explicit long-range electrostatics. PET-MAD's energies favour large dipoles more than r²SCAN's do, so it probably exaggerates differences between layers. The slab's free faces can set its gap. The melt's height is fixed by an assumed volume for each oxide, which the added thickness mostly repeats.", "note": "This is one small glass. Its step scatters from glass to glass by 0.6 to 1.2 V, depending on the layer, so only the mean of many is a prediction. A state's shares are as our DFT code divides it among the atoms, and another division would give other shares.", "caution": "Some of these results are doubtful; see the notes after them.", "zero_of_the_shifts": "The blank only adds HfO₂ to HfO₂, which should shift nothing, yet its vacuum step lies 0.26 ± 0.05 V from that of the stack with no layer, for an unknown cause. So the zero of these shifts is unsure by about that much, and those from the blank were mostly more negative than the measured ones. This layer's mean shift is negative from the blank and positive from the stack with no layer, so the calculation doesn't show which way it moves a threshold.", "threshold_shift_of_all_cells_V": {"mean": -0.208, "standard_error": 0.063, "cells": 125, "mean_from_the_stack_with_no_layer": 0.048}, "r2SCAN": {"vacuum_step_hafnia_less_silica_eV": -0.954, "slab_gap_eV": 2.677, "highest_filled_state_shares": {"O": 0.95, "Si": 0.0, "Hf": 0.05, "W": 0.0, "Tb": 0.0}, "lowest_empty_state_shares": {"O": 0.4, "Si": 0.01, "Hf": 0.01, "W": 0.55, "Tb": 0.03}, "threshold_shift_V": -0.322, "largest_force_left_eV_per_angstrom": 0.101, "dopants": {"Tb": {"effective_coordination_number": 4.87, "oxygen_bond_angstrom": 2.235, "share_of_its_oxygens_on_Si": 0.33, "share_of_its_oxygens_on_Hf": 0.44}, "W": {"effective_coordination_number": 4.93, "oxygen_bond_angstrom": 1.859, "share_of_its_oxygens_on_Si": 0.05, "share_of_its_oxygens_on_Hf": 0.65}}, "Si_O_Si_bridges": 45, "oxygens_on_one_Si": 6, "O_O_bonds": 0}, "structure_from_the_learned_potentials": {"cell_angstrom": [10.5, 10.5, 30.0], "elements": "O O O O O O Si O Si Si Si O O O O O Si Si Si O O O O O O Si Si Si O O O Si O O O O Si O O O O Si O O O O Si Si O O Si Si O O Si O O O O O Si Si Si Si O O O Si O O O Si O O Hf O O Hf Hf Hf O O O Hf O O O O Hf O O O Hf O O Hf O O O O Hf O Hf O O Hf O O O O O O Hf Hf Hf O Hf Hf O O O Hf Hf O Hf O O O Hf O Hf O O O O O O O O Hf Hf O O Hf O O O W Tb O W O O O O O O O O O O W O Tb W Tb O Tb O O", "tags": "01000110010010111010110110011101111010000110111101110000110000011010101022221112112112212212212122211122122221112211111112221112121121212122221111111111111111111111111111", "positions_angstrom": [[2.609, 7.785, 8.257], [5.696, 5.305, 12.019], [5.663, 5.964, 8.474], [4.306, 8.141, 6.309], [8.296, 1.01, 6.145], [8.044, 9.95, 12.597], [9.593, 9.831, 12.201], [8.242, 5.737, 7.469], [5.286, 4.387, 8.408], [8.438, 5.263, 10.606], [10.488, 8.053, 6.423], [6.395, 3.799, 7.398], [3.273, 1.493, 12.512], [2.153, 3.563, 5.689], [5.071, 3.808, 9.886], [1.301, 9.903, 9.342], [1.483, 4.552, 12.244], [8.825, 5.439, 5.982], [1.296, 8.3, 9.017], [3.838, 4.085, 7.746], [4.745, 1.031, 10.238], [2.727, 4.597, 13.344], [0.274, 1.742, 5.978], [7.477, 3.956, 10.662], [3.543, 0.488, 17.333], [6.728, 1.001, 6.476], [0.624, 3.317, 6.223], [1.401, 9.387, 13.949], [7.845, 6.548, 9.762], [9.829, 0.156, 10.841], [6.477, 1.127, 8.103], [5.735, 0.207, 9.267], [3.042, 3.013, 15.737], [6.432, 7.917, 12.259], [5.654, 2.6, 12.137], [6.797, 8.0, 7.493], [0.592, 3.736, 9.485], [1.538, 8.068, 5.905], [9.853, 0.628, 8.173], [2.889, 5.972, 6.233], [6.051, 10.086, 6.052], [0.899, 7.558, 11.891], [0.651, 2.133, 9.818], [4.785, 4.361, 5.329], [6.721, 9.836, 10.278], [1.685, 4.382, 10.582], [4.698, 1.262, 11.877], [0.192, 0.603, 9.546], [9.567, 6.902, 5.685], [9.79, 4.656, 9.956], [6.643, 9.511, 11.892], [6.761, 6.375, 12.634], [9.976, 4.324, 5.653], [4.895, 9.647, 8.373], [7.15, 6.618, 8.286], [6.222, 2.207, 5.492], [0.804, 6.085, 12.587], [1.264, 7.411, 10.355], [7.487, 4.775, 5.22], [0.604, 3.731, 7.777], [3.409, 4.463, 6.212], [5.507, 8.925, 7.055], [6.265, 3.812, 5.778], [5.952, 3.89, 11.225], [1.946, 8.579, 12.624], [0.049, 7.833, 8.074], [0.117, 10.307, 13.393], [2.859, 7.511, 6.673], [8.261, 5.896, 12.147], [9.984, 9.557, 6.074], [5.461, 10.431, 12.497], [9.77, 0.587, 6.566], [8.897, 3.573, 22.766], [1.904, 8.824, 22.773], [7.147, 10.238, 23.252], [3.647, 1.178, 24.78], [0.184, 4.693, 21.085], [3.588, 0.739, 19.511], [1.83, 3.287, 20.65], [5.399, 2.325, 24.354], [2.182, 7.128, 18.991], [7.112, 9.812, 21.2], [3.653, 8.87, 24.732], [0.244, 0.581, 19.397], [4.914, 2.194, 18.73], [1.9, 6.102, 22.964], [7.15, 6.429, 24.776], [7.102, 8.897, 17.38], [7.149, 4.988, 23.25], [1.9, 3.575, 22.769], [4.076, 8.375, 16.369], [5.402, 3.571, 22.767], [3.648, 10.237, 23.255], [5.72, 0.845, 16.005], [8.899, 8.822, 22.77], [5.298, 9.687, 17.04], [0.15, 6.429, 24.778], [5.398, 0.851, 22.966], [7.149, 1.18, 24.776], [7.235, 2.317, 20.467], [0.279, 5.901, 19.116], [0.556, 3.38, 12.796], [8.898, 2.326, 24.351], [3.65, 3.62, 24.726], [0.418, 5.914, 17.092], [1.901, 7.574, 24.356], [1.9, 0.852, 22.965], [0.148, 1.18, 24.778], [3.651, 6.427, 24.776], [3.682, 2.208, 20.959], [5.475, 4.675, 19.163], [7.142, 4.786, 21.111], [0.149, 10.239, 23.254], [3.65, 4.988, 23.25], [8.84, 8.717, 20.674], [7.25, 7.418, 20.581], [5.472, 3.231, 20.579], [7.084, 5.875, 19.337], [5.109, 9.822, 19.06], [2.219, 10.457, 14.814], [5.25, 7.083, 19.101], [5.4, 7.574, 24.352], [1.899, 2.325, 24.354], [0.148, 8.87, 24.729], [5.445, 8.619, 20.651], [3.678, 7.371, 20.883], [1.926, 4.671, 19.205], [8.899, 0.849, 22.964], [1.938, 8.444, 20.69], [5.398, 8.823, 22.767], [4.593, 2.197, 16.758], [0.179, 9.943, 21.112], [5.4, 6.1, 22.961], [10.481, 2.145, 20.751], [7.147, 8.871, 24.726], [9.642, 2.104, 18.285], [7.149, 3.622, 24.728], [5.494, 4.003, 15.663], [0.146, 3.622, 24.725], [0.149, 4.99, 23.251], [8.9, 7.574, 24.355], [8.9, 6.101, 22.964], [1.958, 9.801, 19.175], [8.87, 3.407, 20.673], [8.468, 0.345, 16.381], [3.658, 9.935, 21.149], [3.691, 5.566, 17.537], [3.694, 5.953, 19.314], [1.857, 2.111, 14.0], [8.904, 4.861, 19.165], [8.914, 8.946, 17.407], [6.53, 6.12, 14.283], [1.159, 8.168, 15.011], [10.437, 2.237, 15.525], [8.754, 4.905, 14.893], [9.131, 8.018, 15.901], [0.078, 9.881, 17.405], [3.69, 4.794, 20.92], [9.092, 7.553, 18.6], [8.903, 10.058, 19.179], [0.144, 7.427, 20.573], [9.085, 1.975, 16.599], [7.192, 5.883, 17.095], [3.581, 5.026, 15.349], [7.143, 4.934, 15.639], [2.157, 9.258, 16.817], [9.926, 8.238, 12.042], [10.37, 6.396, 15.173], [7.727, 3.179, 16.41], [1.879, 1.837, 19.165]]}, "structure_after_r2SCAN": {"cell_angstrom": [10.5, 10.5, 30.0], "elements": "O O O O O O Si O Si Si Si O O O O O Si Si Si O O O O O O Si Si Si O O O Si O O O O Si O O O O Si O O O O Si Si O O Si Si O O Si O O O O O Si Si Si Si O O O Si O O O Si O O Hf O O Hf Hf Hf O O O Hf O O O O Hf O O O Hf O O Hf O O O O Hf O Hf O O Hf O O O O O O Hf Hf Hf O Hf Hf O O O Hf Hf O Hf O O O Hf O Hf O O O O O O O O Hf Hf O O Hf O O O W Tb O W O O O O O O O O O O W O Tb W Tb O Tb O O", "tags": "01000110010010111010110110011101111010000110111101110000110000011010101022221112112112212212212122211122122221112211111112221112121121212122221111111111111111111111111111", "positions_angstrom": [[2.609, 7.785, 8.257], [5.772, 5.316, 11.951], [5.663, 5.964, 8.474], [4.306, 8.141, 6.309], [8.296, 1.01, 6.145], [8.081, 9.927, 12.578], [9.63, 9.798, 12.187], [8.242, 5.737, 7.469], [5.286, 4.387, 8.408], [8.488, 5.258, 10.563], [10.488, 8.053, 6.423], [6.395, 3.799, 7.398], [3.318, 1.503, 12.379], [2.153, 3.563, 5.689], [5.099, 3.793, 9.877], [1.315, 9.908, 9.322], [1.677, 4.588, 12.088], [8.825, 5.439, 5.982], [1.296, 8.312, 8.987], [3.838, 4.085, 7.746], [4.8, 1.05, 10.198], [3.015, 4.721, 12.997], [0.274, 1.742, 5.978], [7.53, 3.948, 10.62], [3.87, 0.316, 16.891], [6.728, 1.001, 6.476], [0.624, 3.317, 6.223], [1.521, 9.344, 13.785], [7.865, 6.548, 9.745], [9.851, 0.142, 10.834], [6.477, 1.127, 8.103], [5.764, 0.195, 9.25], [3.296, 3.023, 15.386], [6.469, 7.921, 12.181], [5.73, 2.595, 12.11], [6.797, 8.0, 7.493], [0.623, 3.724, 9.452], [1.538, 8.068, 5.905], [9.853, 0.628, 8.173], [2.889, 5.972, 6.233], [6.051, 10.086, 6.052], [0.952, 7.573, 11.782], [0.666, 2.126, 9.811], [4.785, 4.361, 5.329], [6.769, 9.836, 10.239], [1.778, 4.381, 10.439], [4.765, 1.269, 11.823], [0.201, 0.601, 9.539], [9.567, 6.902, 5.685], [9.844, 4.654, 9.941], [6.686, 9.516, 11.849], [6.836, 6.395, 12.55], [9.976, 4.324, 5.653], [4.895, 9.647, 8.373], [7.15, 6.618, 8.286], [6.222, 2.207, 5.492], [0.94, 6.097, 12.46], [1.235, 7.347, 10.254], [7.487, 4.775, 5.22], [0.604, 3.731, 7.777], [3.409, 4.463, 6.212], [5.507, 8.925, 7.055], [6.265, 3.812, 5.778], [6.01, 3.883, 11.191], [2.006, 8.661, 12.37], [0.049, 7.833, 8.074], [0.173, 10.25, 13.364], [2.859, 7.511, 6.673], [8.336, 5.91, 12.086], [9.984, 9.557, 6.074], [5.503, 10.433, 12.447], [9.77, 0.587, 6.566], [9.259, 3.349, 22.292], [2.266, 8.6, 22.299], [7.51, 10.014, 22.777], [4.01, 0.954, 24.306], [0.542, 4.484, 20.6], [3.936, 0.564, 19.045], [2.198, 3.106, 20.186], [5.761, 2.101, 23.88], [2.536, 7.028, 18.495], [7.458, 9.627, 20.712], [4.015, 8.645, 24.257], [0.582, 0.422, 18.976], [5.256, 2.039, 18.263], [2.263, 5.878, 22.489], [7.512, 6.205, 24.301], [7.411, 8.745, 16.995], [7.511, 4.764, 22.776], [2.262, 3.35, 22.295], [4.465, 8.24, 15.846], [5.764, 3.347, 22.293], [4.011, 10.013, 22.781], [5.998, 0.767, 15.506], [9.261, 8.598, 22.295], [5.646, 9.58, 16.529], [0.513, 6.205, 24.304], [5.76, 0.627, 22.492], [7.512, 0.955, 24.302], [7.587, 2.118, 19.974], [0.631, 5.731, 18.679], [0.743, 3.497, 12.773], [9.26, 2.102, 23.877], [4.013, 3.396, 24.251], [0.746, 5.723, 16.672], [2.264, 7.349, 23.881], [2.262, 0.628, 22.491], [0.511, 0.956, 24.304], [4.013, 6.203, 24.302], [4.039, 2.011, 20.499], [5.798, 4.521, 18.729], [7.505, 4.552, 20.654], [0.511, 10.015, 22.78], [4.012, 4.764, 22.775], [9.202, 8.531, 20.203], [7.623, 7.232, 20.159], [5.836, 3.032, 20.112], [7.433, 5.696, 18.936], [5.429, 9.648, 18.57], [2.378, 10.38, 14.631], [5.625, 6.924, 18.684], [5.762, 7.35, 23.877], [2.262, 2.101, 23.879], [0.511, 8.646, 24.255], [5.817, 8.464, 20.172], [4.009, 7.161, 20.415], [2.312, 4.548, 18.776], [9.261, 0.625, 22.489], [2.279, 8.271, 20.225], [5.76, 8.599, 22.292], [4.844, 2.069, 16.312], [0.542, 9.737, 20.649], [5.762, 5.876, 22.487], [10.872, 1.939, 20.364], [7.509, 8.647, 24.252], [9.858, 1.988, 18.038], [7.512, 3.398, 24.253], [5.765, 3.845, 15.272], [0.509, 3.397, 24.25], [0.511, 4.765, 22.777], [9.262, 7.35, 23.88], [9.262, 5.877, 22.49], [2.286, 9.662, 18.739], [9.239, 3.188, 20.181], [8.695, 0.23, 16.055], [4.019, 9.73, 20.672], [4.052, 5.492, 17.115], [4.061, 5.801, 18.904], [1.956, 2.057, 13.922], [9.264, 4.709, 18.727], [9.226, 8.835, 16.968], [6.642, 6.126, 14.179], [1.4, 8.023, 14.734], [10.55, 2.27, 15.303], [8.884, 4.706, 14.504], [9.381, 7.883, 15.467], [0.389, 9.768, 16.949], [4.047, 4.599, 20.48], [9.472, 7.446, 18.164], [9.242, 9.918, 18.758], [0.507, 7.232, 20.136], [9.238, 1.875, 16.371], [7.555, 5.795, 16.794], [3.948, 5.064, 14.939], [7.363, 4.81, 15.373], [2.511, 8.964, 16.522], [9.969, 8.208, 12.0], [10.595, 6.195, 14.773], [7.896, 3.089, 16.253], [2.217, 1.689, 18.687]]}, "notes_on_the_results": {"known_limit": "Where our DFT code holds a lanthanide's 4f shell in the core, it uses pslibrary's PAW files with an added f projector. That projector was set by agreement with VASP, so a repeat in VASP isn't wholly independent. "}, "run_times": ["melt and quench of 2 cells with the learned potential PET-MAD, 64 runs (170 atoms): 2,822 to 5,839 s each on 4 vCPUs (AMD EPYC, Intel Xeon).", "r²SCAN relaxation in our DFT code, 128 runs (170 atoms): 163 to 1,241 s each on 16 vCPUs (AMD EPYC, Intel Xeon).", "HSE06 single point in our DFT code, 3 runs (170 atoms): 606 to 1,069 s each on 16 vCPUs (AMD EPYC, Intel Xeon)."]}